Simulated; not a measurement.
{"formula": "Ba8IrF2", "space_group": "C2/m", "property": "plasma frequency and Fermi velocity", "method": {"name": "r²SCAN+rVV10", "program": "The DFT code and BoltzTraP2 26.3.1", "known_error": "In our tests on 28 metals, its plasma frequencies missed the measured ones by 13% in the median and were mostly too high, most of all in the magnets Fe and FeSn, at 1.7 and 2.6 times the measured."}, "notes": ["BoltzTraP2 interpolated the bands from 303 irreducible k-points. The sums over the Fermi surface are at 300 K, without spin–orbit coupling. The plasma frequency is Drude's, unscreened. All electrons are taken to have one mean free path λ, which isn't calculated. Correlations that make electrons heavier are left out.", "These are the figures of the magnetic order that is given, and can change much with that order.", "The remaining notes are on the crystal's structure and ground state.", "r²SCAN+rVV10 can give a metal moments that are too large, or that the real one lacks, and can choose the wrong order."], "structure": {"cell": {"a": 15.262, "b": 9.471, "c": 7.358, "beta": 91.4}, "sites": [["Ba", "4i", 0.1525, 0, 0.279], ["Ba", "4i", 0.3452, 0, 0.7202], ["Ba", "8j", 0.0953, 0.2179, 0.7792], ["Ir", "2a", 0, 0, 0], ["F", "4i", 0.1815, 0, 0.644]], "relaxed_in": "r²SCAN+rVV10", "starting_structure": "a calculated one from the Alexandria database"}, "values": {"plasma_frequency_eV": 1.59, "rms_fermi_velocity_1e5_m_per_s": 2.49, "resistivity_times_mean_free_path_1e-16_ohm_m2": 52.6, "lowest_plasma_frequency_eV": 1.21, "highest_plasma_frequency_eV": 2.09, "resistivity_times_mean_free_path_along_best_axis_1e-16_ohm_m2": 32.8, "resistivity_times_mean_free_path_along_worst_axis_1e-16_ohm_m2": 77.2, "spin_polarisation_of_current_percent": 17}, "ground_state": {"method": "r²SCAN+rVV10", "program": "dft", "energy_above_hull_meV_per_atom": 54, "magnetic_order": "ferromagnetic", "kind_of_order_is_decided_in_this_method": false}, "notes_on_the_results": {"notes": ["The plasma frequency is 2.09 eV at 3° from c, 1.33 along b and 1.21 at 3° from the normal to the bc plane, with a root mean square of 1.59.", "The resistivity times λ is 32.8 × 10⁻¹⁶ Ω m² along c, 73.5 along b and 77.2 normal to the bc plane, with a harmonic mean of 52.6.", "The mean plasma frequency is 1.21 eV for the majority spin and 1.03 eV for the minority spin, which add in squares. In these sums the two spins have 0.41 and 0.35 states per eV and atom, with root-mean-square velocities of 2.59 and 2.38 × 10⁵ m/s. With one relaxation time, the current's spin polarisation is 17%, in favour of the majority spin."]}, "run_times": {"this_property": ["r²SCAN+rVV10 single point with band energies, 5 runs (11 atoms, 192 k-points, spin-polarised): from 66 s (bands at 48 k-points) to 2.3 min (bands at 303 k-points) on 16 vCPUs (AMD EPYC), summing to 9.0 min.", "BoltzTraP2, band interpolation and Boltzmann transport, 3 runs (11 atoms, 13 bands): from 3 s (48 irreducible k-points) to 3 s (303 irreducible k-points) on 4 vCPUs (AMD EPYC), summing to 9 s.", "Together these used 2.4 vCPU-hours."]}}